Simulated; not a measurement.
{"formula": "CaYCuSe3", "space_group": "Cmcm", "property": "large polarons", "method": {"name": "r²SCAN, by Fröhlich's model and Feynman's solution of it, from the band masses, the Born charges and the vibrations at Γ", "program": "dft", "known_error": "In our tests on six simple semiconductors and halides, the electrons' coupling lay within 20% of the value that follows from measurements in five (listed by Devreese, arXiv:cond-mat/0004497) and was half of it in CuCl (whose measured phonon we took from memory), and holes, edges of d or f bands and compounds of Pb, Bi or Po weren't tested."}, "notes": ["Spin–orbit coupling is left out. Where an edge is made of the levels of Se, other than s levels, it can change that carrier's mass severalfold, and the other values change with the mass.", "Masses are in electron masses, at the polar phonons' energy from each band edge, and α is the Fröhlich coupling. The model leaves out short-range forces, which can trap a carrier whatever its α.", "Here k is in the reciprocal vectors of the cell that is given.", "The remaining notes are on the crystal's structure and ground state.", "r²SCAN puts Cu's and Ag's filled d levels too high, so such a compound's gap is typically 0.6 to 1.1 eV too narrow, and can close."], "caution": "Some of these results are doubtful; see the notes after them.", "structure": {"cell": {"a": 3.994, "b": 13.166, "c": 10.63}, "sites": [["Ca", "4c", 0, 0.2432, 0.25], ["Y", "4a", 0, 0, 0], ["Cu", "4c", 0, 0.5245, 0.25], ["Se", "4c", 0, 0.9126, 0.25], ["Se", "8f", 0, 0.3579, 0.5735]], "relaxed_in": "r²SCAN", "starting_structure": "a calculated one, made by putting other elements into a structure from the Materials Project or the Crystallography Open Database and relaxing it with the learned potential PET-OMat"}, "values": {"electron_frohlich_coupling": 1.72, "electron_polaron_binding_meV": 48, "electron_polaron_mass_m_e": 1.1, "hole_frohlich_coupling": 1.66, "hole_polaron_binding_meV": 47, "hole_polaron_mass_m_e": 1.1, "mean_longitudinal_polar_phonon_meV": 27}, "ground_state": {"method": "r²SCAN", "program": "dft", "energy_above_hull_meV_per_atom": 0, "magnetic_order": "none"}, "notes_on_the_results": {"notes": ["ε∞ is 7.07 and ε₀ is 16.6, and 1/ε∞ − 1/ε₀, as a mean over directions, is 0.0808. The longitudinal polar modes that screen most lie between 25 and 30 meV.", "Electrons, at the zone-boundary point k = (0, 1, 0): the conductivity mass is 0.75, and α uses ⟨√m⟩² = 0.87. Summed over the polar modes, α is 1.72, and with a mean phonon of 27 meV the length √(ħ/2mω) is 12.7 Å. The polaron is bound by 47.5 meV, and its mass is 1.1. With the band's anisotropy, the coupling is taken to add to the polaron's mass as α = 2.02 would in a round band. By direction and band, the masses run from about 0.37 to 1.9 or more, so one mass stands for them only roughly.", "Holes, at Γ: the conductivity mass is 0.71, and α uses ⟨√m⟩² = 0.85. Summed over the polar modes, α is 1.66, and with a mean phonon of 27 meV the length √(ħ/2mω) is 12.8 Å. The polaron is bound by 46.5 meV, and its mass is 1.1. With the band's anisotropy, the coupling is taken to add to the polaron's mass as α = 2.21 would in a round band. By direction and band, the masses run from about 0.30 to 1.9 or more, so one mass stands for them only roughly.", "With so narrow a calculated gap, ε∞ and a light band's mass can be far off, and the polarons' values with them."]}, "run_times": {"this_property": ["r²SCAN DFPT Γ-point phonons, permittivity and Born charges with their ground state (12 atoms, 81 k-points, 192-point k-mesh for the density and further k-points of its own for the field's response): 1.7 min on 16 vCPUs (AMD EPYC).", "r²SCAN single point with band energies, 2 runs (12 atoms, 48 k-points, bands at 56 k-points): 27 to 30 s each on 4 vCPUs (AMD EPYC).", "Together these used 31 vCPU-minutes."]}}